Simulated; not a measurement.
{"formula": "Pb4Zr3TiO12", "space_group": "Pm", "property": "quasiparticle band gap", "method": {"name": "G₀W₀ from r²SCAN with the DFT code's correction for the incomplete basis, without phonons or spin–orbit coupling, but for the values that name the coupling", "program": "The DFT code, with the basis correction from", "known_error": "In our tests on 28 compounds of Ti, V or Cr, G₀W₀ from r²SCAN with the basis correction and the self-energy's diagonal alone missed 9 measured band gaps by 0.3 eV on average (by 6% in the median) and by 0.9 at worst, and was too wide in 7 and too narrow in 2. It lay from 0.27 eV below to 2.61 eV above the 19 measured optical gaps, which excitons can lower, and differed from them by 32% in the median. Spin–orbit coupling was included in 24 of those tests."}, "notes": ["Whether the gap is direct is left open, since the calculated cell is nearly 4 copies of a smaller one, whose bands it folds together.", "For the gap with spin–orbit coupling, each band edge is moved as the coupling moves it in r²SCAN.", "Excitons absorb light below this gap: by some tens of meV in a covalent semiconductor, by up to several tenths of an eV in an oxide, and by 1 to 4 eV where molecular ions or separate groups, such as NO₂⁻ or VO₄³⁻, hold them."], "values": {"band_gap_eV": 4.3, "gap_type": null, "least_direct_gap_eV": null, "numerical_error_eV": 0.29, "quasiparticle_weight_at_valence_top": 0.77, "quasiparticle_weight_at_conduction_bottom": 0.82, "gap_between_the_same_states_in_r²SCAN_eV": 3.35, "gap_between_the_same_states_with_bare_exchange_eV": null, "band_gap_with_spin_orbit_eV": 4.08}, "structure": {"cell": {"a": 4.212, "b": 11.591, "c": 5.823, "beta": 91.01}, "sites": [["Pb", "1a", 0, 0, 0], ["Pb", "1b", -0.0028, 0.5, -0.0048], ["Pb", "2c", 0.9923, 0.2619, 0.4875], ["Zr", "1a", 0.5539, 0, 0.4537], ["Zr", "2c", 0.552, 0.2543, 0.9497], ["Ti", "1b", 0.532, 0.5, 0.451], ["O", "1a", 0.0767, 0, 0.4091], ["O", "1b", 0.1089, 0.5, 0.4264], ["O", "2c", 0.0753, 0.2604, 0.916], ["O", "2c", 0.6038, 0.1205, 0.1707], ["O", "2c", 0.6057, 0.3793, 0.6688], ["O", "2c", 0.6053, 0.1352, 0.6739], ["O", "2c", 0.6121, 0.3836, 0.1927]], "relaxed_in": "r²SCAN", "starting_structure": "a calculated one from the Materials Project"}, "ground_state": {"method": "r²SCAN", "program": "dft", "energy_above_hull_meV_per_atom": 31, "band_gap_eV": 3.27, "band_gap_with_spin_orbit_eV": 3.06, "magnetic_order": "none"}, "notes_on_the_results": {"notes": ["On 20 k-points, with the screening and the empty bands cut off at 100 eV, G₀W₀'s gap is an unconverged 3.82 eV between the final edge states. Extrapolating the mesh, from 8 and 20 points, changes that by 0.00 eV. The DFT code's own correction for the incomplete basis, taken from two further runs on that finer mesh, one without it and one with it and with the program's own choice of bands and screening cutoff, changes it by +0.47 eV. An edge lies between the mesh's points, where the correction is interpolated. The numerical error is about ±0.29 eV, mostly from the basis. The basis's share of that error isn't measured for this crystal, but is taken as 40% of the correction, and at least 0.25 eV.", "An edge lies at a k-point that only the coarser mesh has, so the gap with bare exchange isn't given.", "The compact d levels of Ti converge very slowly with the basis in GW, so where they form a band edge, the gap rests on the DFT code's correction for that basis, and may be off by a few tenths of an eV. Its accuracy isn't established for Ti, where the error may be larger.", "As is usual, this G₀W₀ takes only the self-energy's diagonal, and linearises the quasiparticle equation. The weights Z are from the runs without the basis correction.", "The DFT code gives the quasiparticle levels and their correction for the basis, and our own scripts extrapolate them in k-points and interpolate them onto a denser mesh of k-points."]}, "run_times": {"this_property": ["G₀W₀@r²SCAN quasiparticle energies with their ground state (20 atoms, 8 k-points, 733 bands, 100 eV screening cutoff): 53 s on 4 vCPUs (AMD EPYC).", "G₀W₀@r²SCAN quasiparticle energies with their ground state (20 atoms, 20 k-points, 733 bands, 100 eV screening cutoff): 2.1 min on 16 vCPUs (Intel Xeon).", "r²SCAN single point with band energies, 2 runs (20 atoms, 40 k-points): 12 s (bands at 11 k-points) and 39 s (bands at 2 k-points) on 4 vCPUs (AMD EPYC).", "G₀W₀@r²SCAN quasiparticle energies without the basis correction, with their ground state (20 atoms, 20 k-points, 733 bands, 100 eV screening cutoff): 3.3 min on 4 vCPUs (Intel Xeon).", "G₀W₀@r²SCAN quasiparticle energies with the basis correction, with their ground state (20 atoms, 20 k-points, 499 bands, 101 eV screening cutoff): 3.6 min on 4 vCPUs (Intel Xeon).", "r²SCAN+SOC single point with band energies (20 atoms, 40 k-points, with a search for the band edges over many further k-points): 5 s on one H100 GPU.", "Together these used 68 vCPU-minutes and 5 s of an H100."]}}